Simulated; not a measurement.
{"film": "amorphous Ga–Zn oxide (Ga:Zn = 1:5)", "defect": "one H in an oxygen vacancy", "method": "Plane-wave PAW DFT in VASP 6.6.1, with the potentials In_d, Ga_d_GW, Zn, O and H, at 450 eV, in a periodic amorphous cell of about 72 metal atoms, made self-consistent at the one k-point (¼, ¼, ¼). Each run begins with a rough one in PBEsol, which in a charged cell gives a BRMIX warning, as it starts from neutral atoms. Every run is a single point at a structure that r²SCAN relaxed in our DFT code, in a cell that a learned potential had quenched. A defect's structure is a minimum from a search about one site. It needn't be the lowest there, nor its charge the stable one. The cell has one defect for about 100 O, and a uniform background cancels any charge. Its O are matched to the perfect film's by the least movement, which also names any vacant site, and a distance from the defect is from the nearest of that site and its H. r²SCAN and LAK are meta-GGAs, and HSE06 is a screened hybrid. A shift is a core electron's binding energy, as XPS sees it, less its element's mean in the perfect cell. An initial-state shift has no hole, and is that of the depth of r²SCAN's 1s level, for the metals too. A shift with the hole comes from the cost in total energy of taking an electron from one atom's O 1s, In 3d, Ga 2p or Zn 2p shell and out of the cell, while the valence electrons relax, without spin, and the atoms and the other core electrons are held. That cost less the 1s level's depth is set against its mean over eight O, or two atoms of that metal, drawn at random from the perfect cell, and the difference is added to the initial-state shift. A defect's cell is aligned with the perfect one on the levels of the half of the atoms that lie furthest from the defect. The atoms described are any hydroxyl's O, the nearest metal to any H on metal and, where electrons are trapped, the nearby metal or pair of metals whose spheres gain most s electrons in r²SCAN. Beside an H, those must also match the metals that hold the electrons in our DFT code. If that leaves no O or no metal, the most changed one is added, which is that within 4 Å whose 1s level the defect moves most, up or down. In, Ga and Zn count as bonded to O within 2.65, 2.35 and 2.5 Å, and to H within 2.45, 2.2 and 2.25, and H to O within 1.3.", "film's_making": "The film is modelled by 7 cubic, periodic and stoichiometric cells of 150 atoms, with no surface and no hydrogen of their own. A learned potential cooled each from a melt, at 30 K/ps from 1,900 to 700 K, at no pressure. Most compositions were cooled more slowly, but those like this one then tend to crystallise. 1 more of this film's cells was dropped for beginning to crystallise. r²SCAN relaxed the cells to zero pressure, though a cube keeps a shear stress of about 1 GPa, and aged them: it put a vacancy (neutral, and +2) or a proton at each O, or a hydride beside each metal atom, relaxed, undid that and relaxed again, and kept any form that was over 0.04 eV lower with no O–O or metal–metal bond. A wider search can still find lower ones. A sputtered or ALD film isn't made so, and its structure may differ.", "known_errors": "An initial-state shift can have the wrong sign beside a defect: in our first 450 or so defects, r²SCAN's hole added 0.4 to 1.0 eV at a hydroxyl, and took 0.3 to 1.0 eV from a metal with trapped electrons, 0.2 ± 0.1 from a hydride's metal and 0.1 ± 0.2 from an O beside a vacancy. Beside a charged defect that was alone, with no free carriers, the shifts would be roughly 0.2 eV higher for each positive charge and lower for each negative one, which can be 100% of them, and that isn't added. The few drawn atoms leave the zero of the shifts with a hole unsure by about 0.04 eV, or 8% of a shift of 0.5 eV. In five defects' cells, a cutoff of 600 eV or four k-points moved r²SCAN's shifts by at most 0.01 eV, or 2% of their mean size. Between gases, such shifts were within about 5% of those of PySCF with all electrons, though each metal had only two or three gases. No larger cell was tried, and no second code has repeated a film.", "lab_check": "Against hydroxyls' measured O 1s shifts in eight crystalline hydroxides and oxyhydroxides, r²SCAN's were 14% (0.16 eV) off on average, mostly too small, which passes our bar of 25%. LAK's and HSE06's were 12% off. In amorphous InGaZnO₄, ZnGa₂O₄ and ZnAl₂O₄, seven separations of O 1s from a metal's line, less the same in that metal's own oxide, were 92% (0.23 eV) off in r²SCAN, which misses that bar, though the sources themselves scatter by 0.1 to 0.3 eV. The shifts of metal–metal bonds in GaSe and InSe had the right sign and were 33% too small, but are too few for a test. No shift at a vacancy or a hydride was checked.", "series": "XPS shifts: single H atoms in oxygen vacancies in amorphous Ga–Zn oxide (Ga:Zn = 1:5)", "cell": {"name": "cell 2, site 142", "atoms_with_no_defect": "Ga12 Zn60 O78", "side_Å": 12.43, "film's_density_g/cm³": 5.27}, "charge": "+1", "hydrogen_is": "H on metal", "metals_about_the_vacant_site_in_the_perfect_film": "Zn4", "atoms_within_4_Å_of_the_defect_or_described_below,_by_their_numbers_in_this_cell,_xyz_in_Å": "the vacant site: 0.01 -0.26 -0.19; H 149: 0.00 0.00 0.00; Zn 29: 0.01 1.13 -1.37; Zn 21: -1.71 0.06 0.64; Zn 36: 1.45 -0.98 0.81; Zn 55: 0.26 -2.51 -1.69; O 143: 1.74 -2.48 -0.48; O 125: -1.48 -0.58 2.44; O 87: -1.38 -2.83 -0.75; O 134: 0.05 2.91 -0.63; O 114: 1.52 0.97 -2.57; O 121: -3.04 -0.51 -0.64; O 112: -1.32 1.04 -2.87; O 102: 1.05 -2.43 2.05; O 78: 2.94 -0.09 1.57; O 110: -2.52 1.78 1.35; Zn 60: -1.27 1.38 2.97; O 95: 0.07 2.63 2.35; Zn 70: -1.20 3.18 0.93; Zn 38: 2.84 1.74 1.51; O 104: -0.06 -1.92 -3.49; Zn 19: -0.41 -2.10 3.10; Ga 7: -2.93 -2.27 -1.46; Zn 30: -3.05 1.16 -1.97; Zn 40: 1.49 -0.68 -3.74", "atoms": [{"line": "O 1s of atom 143", "is": "the most changed O within 4 Å", "neighbours_(and_how_many_O_each_metal_has)": "Zn at 1.91 Å (4 O), Ga at 1.94 Å (4 O), Zn at 1.95 Å (4 O), Zn at 2.00 Å (3 O)", "from_the_defect_Å": 2.83, "in_the_perfect_film": "Ga at 1.89 Å (4 O), Zn at 1.91 Å (4 O), Zn at 1.98 Å (4 O), Zn at 2.08 Å (4 O)", "moved_from_there_Å": 0.04, "initial-state_shift_in_r²SCAN_eV": 0.74, "of_which_the_change_from_the_perfect_film_eV": 0.57, "shift_with_the_hole_eV": {"r²SCAN": 0.83, "LAK": 0.83, "HSE06": 0.86}}, {"line": "Zn 2p of atom 29", "is": "the nearest metal to an H on metal", "neighbours": "O at 1.93, 1.93 and 2.01 Å; H at 1.78 Å; nearest metal Zn at 2.71 Å", "from_the_defect_Å": 1.78, "in_the_perfect_film": "O at 1.91, 1.93, 1.95 and 2.05 Å; nearest metal Zn at 2.67 Å", "moved_from_there_Å": 0.12, "initial-state_shift_in_r²SCAN_eV": 0.96, "of_which_the_change_from_the_perfect_film_eV": 1.14, "shift_with_the_hole_eV": {"r²SCAN": 0.51, "LAK": 0.51, "HSE06": 0.52}}], "other_atoms_within_4_Å": {"columns": "the atom (and its neighbours), its distance from the defect in Å, its initial-state shift in r²SCAN, and the change in that from the perfect film, in eV", "rows": ["Zn 21 (3 O and 1 H, was 4 O) 1.83 1.23 0.96", "Zn 36 (3 O and 1 H, was 4 O) 1.90 1.06 0.89", "Zn 55 (4 O) 2.71 0.60 0.49", "O 125 (Zn4) 2.91 0.32 0.15", "O 87 (GaZn2) 2.97 0.05 0.17", "O 134 (Zn4) 2.98 0.09 0.13", "O 114 (Zn4) 3.08 0.03 0.20", "O 121 (Ga2Zn2) 3.09 0.88 0.17", "O 112 (Zn4) 3.26 0.18 0.17", "O 102 (GaZn2) 3.28 0.03 0.21", "O 78 (Zn4) 3.34 0.52 0.12", "O 110 (Zn4) 3.37 0.24 0.08", "Zn 60 (4 O) 3.52 -0.03 0.07", "O 95 (GaZn2) 3.52 -0.14 0.06", "Zn 70 (4 O) 3.53 0.03 0.06", "Zn 38 (3 O) 3.66 0.66 0.01", "O 104 (GaZn3) 3.69 0.45 -0.02", "Zn 19 (4 O) 3.76 0.01 0.06", "Ga 7 (4 O) 3.78 0.21 0.08", "Zn 30 (4 O) 3.81 0.31 0.03", "Zn 40 (4 O) 3.87 0.11 0.01"]}, "initial-state_shifts_in_r²SCAN_of_the_cell's_77_O": {"mean_change_from_the_perfect_film_of_the_12_within_4_Å_eV": 0.17, "greatest_eV": {"here": 0.88, "at_the_same_sites_in_the_perfect_film": 0.72}, "number_over_+0.8_eV": {"here": 1, "at_the_same_sites_in_the_perfect_film": 0}}, "rough_addition_to_the_shifts_beside_the_defect_if_it_were_alone,_with_no_background_or_free_carriers,_as_a_point_charge_in_the_film's_calculated_static_permittivity_eV": 0.24, "mean_seconds_for_one_hole_on_16_vCPUs,_with_the_last_two_starting_from_r²SCAN's_orbitals": {"the start in PBEsol": 196, "r²SCAN": 230, "LAK": 300, "HSE06": 2174}, "run_times": ["r²SCAN ground state, with core levels and field gradients, in VASP, 2 runs (150 atoms): 465 to 541 s each on 16 vCPUs (AMD EPYC).", "single points with a core hole in r²SCAN, then LAK, then HSE06, in VASP, 2 runs (150 atoms): 2,839 to 2,965 s each on 16 vCPUs (AMD EPYC).", "LAK ground state, with core levels and field gradients, in VASP (150 atoms): 507 s on 16 vCPUs (AMD EPYC).", "HSE06 ground state, with core levels and field gradients, in VASP (150 atoms): 3,019 s on 16 vCPUs (AMD EPYC)."]}